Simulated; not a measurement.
{"formula": "ZrO2", "space_group": "P4_2/nmc", "property": "point defect", "of": {"defect": "Re on Zr's site"}, "method": {"name": "HSE06 supercell at one k-point, with the atoms relaxed from where r²SCAN left them after a search in PBEsol, and corrected for its size, with r²SCAN's changes of energy in a larger supercell of 144 atoms", "program": "VASP 6.6.1, with our DFT code for the band gap and the permittivities, and pydefect 0.10.1 for the correction", "known_error": "Twelve levels of V to Ni in five semiconductors, none an oxide or halide, lay 0.2 eV too near the valence band on average and up to 0.75; those tests had no larger supercell, no relaxation in the hybrid and no 4d or 5d guest. This method failed a later check on impurities of many sorts, though it would have passed without the cases in Ge. It missed 11 of 52 measured levels, and we allowed at most a fifth. With each missed one put at a band edge, it was off by 17% of the gap on average, and a guess of mid-gap by 24%. That leaves out 54 more, which it hadn't settled or hadn't been run for. Of the 33 in hosts other than Ge it missed 2, and was off by 9%, against that guess's 24%."}, "notes": ["Charges from +3 to −1 were calculated, in a supercell of 60 atoms whose images lie 9.6 Å apart. There, at one mean-value k-point, away from Γ, VASP relaxed 21 defect structures with PBEsol, and then, with r²SCAN, the best at each charge that the defect held. A relaxation stops, often at its first step in the second functional, once it is predicted to gain under 4 meV more in the first or 8 meV in the second, and that gain is counted. One that runs out of steps may have up to 50 meV left. The size correction (after Kumagai and Oba) uses a static permittivity of 18 to 75 by axis.", "Spin–orbit coupling is left out, though it is strong in the 5d shell of Re, so any level or spin that involves that shell is less sure.", "The remaining notes are on the crystal's structure and ground state.", "The gap in r²SCAN is typically 20 to 30% too narrow, by our tests."], "caution": "Some of these results are doubtful; see the notes after them.", "structure": {"origin_choice": 2, "cell": {"a": 3.601, "c": 5.228}, "sites": [["Zr", "2a", 0.75, 0.25, 0.75], ["O", "4d", 0.25, 0.25, 0.0532]], "relaxed_in": "r²SCAN", "starting_structure": "a calculated one from the Materials Project"}, "values": {"stable_charges": null, "transition_levels": null}, "ground_state": {"method": "r²SCAN", "program": "our DFT code", "energy_above_hull_meV_per_atom": 27, "magnetic_order": "none"}, "notes_on_the_results": {"notes": ["VASP then relaxed the perfect cell and five of the defect's structures in HSE06, on the same lattice. The perfect cell's atoms hardly moved. The valence-band top is the perfect cell's highest level, moved by r²SCAN's step from its k-point to the true top. The gap of 5.72 eV is HSE06's by our DFT code on r²SCAN's structure, plus the 0.01 eV by which relaxing widened it at the cell's k-point.", "With r²SCAN, VASP also relaxed the states that are stable or nearly so in a larger supercell, of 144 atoms whose images lie 12.7 Å apart, and corrected them likewise. That changed their energies by +0.45 eV at +3, +0.23 eV at +2, +0.03 eV at +1, +0.01 eV at 0 and +0.06 eV at −1. HSE06 wasn't run in that cell, and its energies at those charges are given the same changes. A still larger cell might move a level by up to as much again, either way.", "Its levels in HSE06 aren't settled, since not every run finished soundly.", "Counting from the valence-band top, the study from r²SCAN's energies, in HSE06's gap of 5.71 eV on r²SCAN's structure, has (+3/+2) at 2.20 eV; (+2/+1) at 2.61 eV; (+1/0) at 3.90 eV; (0/−1) at 4.40 eV.", "These further numbers aren't settled. HSE06 has only a state at a charge of +3, and so no level.", "This defect has settled charges or levels only in r²SCAN, so no other functional confirms them.", "Across a series of dopants on Zr's site in this crystal, r²SCAN, HSE06 and DD-RSH-CAM mostly agree on the trend of the levels that all three give as values. Among 11 dopants, 37 pairs of those levels have the same charges and lie at least 5% of the gap apart in some functional, and all three put 35 of these pairs in the same order. That leaves out any level that one of them doesn't settle, on which they may agree less. On whether a dopant can turn positive, negative, both or neither anywhere in the gap, they agree for 9 of the 9 whose stable charges all three give.", "The remaining notes are on the crystal's structure and ground state.", "The crystal lies 27 meV per atom above another structure of this formula, a measured one (COD 2300296) in space group P2_1/c."]}, "run_times": {"this_property": ["Our DFT code, r²SCAN single point (6 atoms, 150 k-points): 6 s on 4 vCPUs (Intel Xeon).", "Our DFT code, HSE06 single point with band energies (6 atoms, 72 k-points, bands at 4 k-points): 11 s on 16 vCPUs (AMD EPYC).", "Our DFT code, r²SCAN single point with band energies (6 atoms, 256 k-points, bands at 4 k-points): 9 s on 4 vCPUs (Intel Xeon).", "Our DFT code, r²SCAN DFPT Γ-point phonons, permittivity and Born charges with their ground state (6 atoms, 150 k-points, further k-points of its own for the field's response): 19 s on 4 vCPUs (AMD EPYC).", "pydefect, finite-size charge corrections, 28 runs: 2 to 3 s each on 4 vCPUs (Intel Xeon), summing to 59 s.", "Its runs, timed or not, include those on the perfect crystal, and the semilocal search for the defect's structures."]}}